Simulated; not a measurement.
{"film": "amorphous InGaZnO₄ of low density (5.24 g/cm³)", "defect": "one added H", "method": "Plane-wave PAW DFT in VASP 6.6.1, with the potentials In_d, Ga_d_GW, Zn, O and H, at 450 eV, in a periodic amorphous cell of about 72 metal atoms, made self-consistent at the one k-point (¼, ¼, ¼). Each run begins with a rough one in PBEsol, which in a charged cell gives a BRMIX warning, as it starts from neutral atoms. Every run is a single point at a structure that r²SCAN relaxed in our DFT code, in a cell that a learned potential had quenched. A defect's structure is a minimum from a search about one site. It needn't be the lowest there, nor its charge the stable one. The cell has one defect for about 100 O, and a uniform background cancels any charge. Its O are matched to the perfect film's by the least movement, which also names any vacant site, and a distance from the defect is from the nearest of that site and its H. r²SCAN and LAK are meta-GGAs, and HSE06 is a screened hybrid. A shift is a core electron's binding energy, as XPS sees it, less its element's mean in the perfect cell. An initial-state shift has no hole, and is that of the depth of r²SCAN's 1s level, for the metals too. A shift with the hole comes from the cost in total energy of taking an electron from one atom's O 1s, In 3d, Ga 2p or Zn 2p shell and out of the cell, while the valence electrons relax, without spin, and the atoms and the other core electrons are held. That cost less the 1s level's depth is set against its mean over eight O, or two atoms of that metal, drawn at random from the perfect cell, and the difference is added to the initial-state shift. A defect's cell is aligned with the perfect one on the levels of the half of the atoms that lie furthest from the defect. The atoms described are any hydroxyl's O, the nearest metal to any H on metal and, where electrons are trapped, the nearby metal or pair of metals whose spheres gain most s electrons in r²SCAN. Beside an H, those must also match the metals that hold the electrons in our DFT code. If that leaves no O or no metal, the most changed one is added, which is that within 4 Å whose 1s level the defect moves most, up or down. In, Ga and Zn count as bonded to O within 2.65, 2.35 and 2.5 Å, and to H within 2.45, 2.2 and 2.25, and H to O within 1.3.", "film's_making": "The film is modelled by 8 cubic, periodic and stoichiometric cells of 168 atoms, with no surface and no hydrogen of their own. A learned potential cooled each from a melt, at 10 K/ps from 1,900 to 700 K, in a swollen box that it then released, which left it less dense, with wider voids. r²SCAN relaxed the cells to zero pressure, though a cube keeps a shear stress of about 1 GPa, and aged them: it put a vacancy (neutral, and +2) or a proton at each O, or a hydride beside each metal atom, relaxed, undid that and relaxed again, and kept any form that was over 0.04 eV lower with no O–O or metal–metal bond. A wider search can still find lower ones. A sputtered or ALD film isn't made so, and its structure may differ.", "known_errors": "An initial-state shift can have the wrong sign beside a defect: in our first 450 or so defects, r²SCAN's hole added 0.4 to 1.0 eV at a hydroxyl, and took 0.3 to 1.0 eV from a metal with trapped electrons, 0.2 ± 0.1 from a hydride's metal and 0.1 ± 0.2 from an O beside a vacancy. Beside a charged defect that was alone, with no free carriers, the shifts would be roughly 0.2 eV higher for each positive charge and lower for each negative one, which can be 100% of them, and that isn't added. The few drawn atoms leave the zero of the shifts with a hole unsure by about 0.04 eV, or 8% of a shift of 0.5 eV. In five defects' cells, a cutoff of 600 eV or four k-points moved r²SCAN's shifts by at most 0.01 eV, or 2% of their mean size. Between gases, such shifts were within about 5% of those of PySCF with all electrons, though each metal had only two or three gases. No larger cell was tried, and no second code has repeated a film.", "lab_check": "Against hydroxyls' measured O 1s shifts in eight crystalline hydroxides and oxyhydroxides, r²SCAN's were 14% (0.16 eV) off on average, mostly too small, which passes our bar of 25%. LAK's and HSE06's were 12% off. In amorphous InGaZnO₄, ZnGa₂O₄ and ZnAl₂O₄, seven separations of O 1s from a metal's line, less the same in that metal's own oxide, were 92% (0.23 eV) off in r²SCAN, which misses that bar, though the sources themselves scatter by 0.1 to 0.3 eV. The shifts of metal–metal bonds in GaSe and InSe had the right sign and were 33% too small, but are too few for a test. No shift at a vacancy or a hydride was checked.", "series": "XPS shifts: added H atoms in amorphous InGaZnO₄ of low density (5.24 g/cm³)", "cell": {"name": "cell 3, site 140", "atoms_with_no_defect": "In24 Ga24 Zn24 O96", "side_Å": 13.47, "film's_density_g/cm³": 5.24}, "charge": "+1", "hydrogen_is": "a hydroxyl", "atoms_within_4_Å_of_the_defect_or_described_below,_by_their_numbers_in_this_cell,_xyz_in_Å": "H 168: 0.00 0.00 0.00; O 93: 0.86 -0.25 0.36; Zn 57: 0.48 0.10 2.36; Zn 70: 1.21 -2.15 0.02; O 132: -0.94 1.26 2.12; In 3: 2.22 1.52 -0.38; O 109: 0.69 2.15 -1.75; O 140: -0.44 -3.20 0.46; O 101: 1.71 2.55 1.32; O 141: -2.71 -1.25 1.72; Ga 34: -1.48 -2.58 1.81; O 111: 3.22 -0.11 -1.37; O 117: -0.21 -1.78 3.09; In 12: -0.56 3.17 1.58; O 105: 1.81 -2.71 -1.70; Zn 53: -2.57 0.64 2.80; In 21: 0.51 1.27 -3.63; O 138: 2.03 0.23 3.38", "about_this_form": ["A wider search in r²SCAN has since found a lower form at this site and charge."], "atoms": [{"line": "O 1s of atom 93", "is": "a hydroxyl's O", "neighbours_(and_how_many_O_each_metal_has)": "Zn at 1.95 Å (4 O), Zn at 2.07 Å (4 O), In at 2.35 Å (6 O); H at 0.969 Å", "from_the_defect_Å": 0.97, "in_the_perfect_film": "Zn at 1.86 Å (4 O), Zn at 1.91 Å (4 O), In at 2.11 Å (5 O)", "moved_from_there_Å": 0.73, "initial-state_shift_in_r²SCAN_eV": 1.33, "of_which_the_change_from_the_perfect_film_eV": 1.92, "shift_with_the_hole_eV": {"r²SCAN": 2.05, "LAK": 2.17, "HSE06": 2.07}}, {"line": "Zn 2p of atom 57", "is": "the most changed metal within 4 Å", "neighbours": "O at 1.84, 1.86, 2.07 and 2.13 Å; nearest metal Zn at 3.13 Å", "from_the_defect_Å": 2.41, "in_the_perfect_film": "O at 1.89, 1.89, 1.91 and 2.17 Å; nearest metal Zn at 3.14 Å", "moved_from_there_Å": 0.17, "initial-state_shift_in_r²SCAN_eV": -0.09, "of_which_the_change_from_the_perfect_film_eV": 0.78, "shift_with_the_hole_eV": {"r²SCAN": -0.06, "LAK": -0.05, "HSE06": -0.1}}], "other_atoms_within_4_Å": {"columns": "the atom (and its neighbours), its distance from the defect in Å, its initial-state shift in r²SCAN, and the change in that from the perfect film, in eV", "rows": ["Zn 70 (4 O) 2.47 0.40 0.53", "O 132 (InZn2) 2.64 -0.69 0.25", "In 3 (6 O, was 5 O) 2.72 -0.02 0.15", "O 109 (In3) 2.86 -0.07 -0.01", "O 140 (Ga2Zn) 3.26 0.16 0.11", "O 101 (In3Zn) 3.35 -0.43 0.05", "O 141 (Ga2Zn) 3.45 0.05 0.06", "Ga 34 (4 O) 3.48 0.15 0.09", "O 111 (In2Zn2) 3.50 0.19 0.07", "O 117 (Ga2Zn2) 3.57 0.98 0.23", "In 12 (5 O) 3.58 -0.50 -0.03", "O 105 (InZn2) 3.67 0.06 0.10", "Zn 53 (4 O) 3.86 -0.22 0.15", "In 21 (5 O) 3.88 0.01 0.04", "O 138 (In2Zn) 3.95 -0.13 0.91"]}, "initial-state_shifts_in_r²SCAN_of_the_cell's_95_O_other_than_a_hydroxyl's": {"mean_change_from_the_perfect_film_of_the_9_within_4_Å_eV": 0.2, "greatest_eV": {"here": 1.18, "at_the_same_sites_in_the_perfect_film": 1.15}, "number_over_+0.8_eV": {"here": 6, "at_the_same_sites_in_the_perfect_film": 4}}, "rough_addition_to_the_shifts_beside_the_defect_if_it_were_alone,_with_no_background_or_free_carriers,_as_a_point_charge_in_the_film's_calculated_static_permittivity_eV": 0.25, "mean_seconds_for_one_hole_on_16_vCPUs,_with_the_last_two_starting_from_r²SCAN's_orbitals": {"the start in PBEsol": 304, "r²SCAN": 504, "LAK": 604, "HSE06": 2788}, "run_times": ["r²SCAN ground state, with core levels and field gradients, in VASP, 2 runs (168 to 169 atoms): 678 to 925 s each on 16 vCPUs (Intel Xeon).", "single points with a core hole in r²SCAN, then LAK, then HSE06, in VASP, 2 runs (169 atoms): 4,046 to 4,362 s each on 16 vCPUs (AMD EPYC).", "LAK ground state, with core levels and field gradients, in VASP (169 atoms): 724 s on 16 vCPUs (AMD EPYC).", "HSE06 ground state, with core levels and field gradients, in VASP (169 atoms): 3,067 s on 16 vCPUs (AMD EPYC)."]}